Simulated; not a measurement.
{"formula": "Zr2NbGe6", "space_group": "C222", "property": "relaxed structure and formation energy", "method": {"name": "r²SCAN", "program": "dft", "known_error": "On alloys and other crystals with few anions or none in our tests, it missed measured formation enthalpies by 0.05 eV per atom and volumes by 1.5% on average. Its competing phases and elements may have used any of our builds. Put on one zero, their energies agreed within 0.13 meV per atom in nine of ten, but about one magnetic run in fifty ended in another state."}, "notes": ["A learned potential took the relaxation's first steps, and DFT finished it. No distortion of lower symmetry was looked for, except any that an order of spins or orbitals brings, so the crystal may be unstable against one.", "The hull is built from a list of measured and predicted phases of these elements, in the same method. Most of those were relaxed by a learned potential and then loosely by DFT, which in a few left the potential's cell as it was.", "In our tests the cohesive energies of 22 transition metals missed by 0.4 eV per atom on average, and a compound carries its elements' errors in proportion.", "The states at the Fermi level are averaged over about 0.1 eV.", "A label such as Ge1 counts that element's sites, in the structure's order.", "The formation energy is relative to ω-Zr (lower in r²SCAN than its usual form), bcc Nb and diamond Ge.", "Our list of phases has no other structure of this formula, so none was compared."], "values": {"formation_energy_eV_per_atom": -0.455, "energy_above_hull_meV_per_atom": 82, "cohesive_energy_eV_per_atom": 5.02, "band_gap_eV": 0.0, "states_at_fermi_level_per_eV_per_atom": 0.29, "unenhanced_sommerfeld_coefficient_mJ_per_K2_per_mol_of_atoms": 0.68, "density_g_per_cm3": 7.54, "volume_Å3_per_atom": 17.4, "magnetic_order": "none", "dimensions_of_bonding": 3, "is_polar": false, "nearest_neighbours_Å": {"Ge–Ge": 2.71, "Nb–Ge": 2.72, "Zr–Ge": 2.75}, "neighbours": {"Zr": "10 Ge at 2.75 to 2.98 Å, 2 Zr at 3.44 Å and 2 Nb at 3.45 Å", "Nb": "10 Ge (4 at 2.72, 4 at 2.93 and 2 at 2.96 Å) and 4 Zr at 3.45 Å", "Ge1": "5 Ge (2 at 2.71, 1 at 2.93 and 2 at 2.94 Å), 2 Zr at 2.75 Å and 3 Nb (2 at 2.93 and 1 at 2.96 Å)", "Ge2": "5 Ge at 2.71 to 3.01 Å, 1 Nb at 2.72 Å and 4 Zr at 2.80 to 2.98 Å"}, "lowest_mixture_of_other_formulas": [{"formula": "ZrGe2", "space_group": "Cmcm", "share_of_atoms": 0.444, "formation_energy_eV_per_atom": -0.625, "structure_is_from": "the Materials Project"}, {"formula": "Zr2Nb3Ge4", "space_group": "Pnma", "share_of_atoms": 0.333, "formation_energy_eV_per_atom": -0.776, "structure_is_from": "the Materials Project"}, {"formula": "Ge", "share_of_atoms": 0.222}], "energy_above_that_mixture_meV_per_atom": 82}, "structure": {"cell": {"a": 5.079, "b": 8.847, "c": 6.97}, "sites": [["Zr", "4k", 0.25, 0.25, 0.6661], ["Nb", "2a", 0, 0, 0], ["Ge", "4g", 0, 0.3343, 0], ["Ge", "8l", 0.2439, 0.42, 0.3278]], "relaxed_in": "r²SCAN", "before_relaxation": {"source": "a calculated one from the Alexandria database", "space_group": "C222", "cell": {"a": 5.103, "b": 8.878, "c": 7.027}, "sites": [["Zr", "4k", 0.25, 0.25, 0.6657], ["Nb", "2a", 0, 0, 0], ["Ge", "4g", 0, 0.3338, 0], ["Ge", "8l", 0.2457, 0.4194, 0.3287]]}}, "notes_on_the_results": {"notes": ["No lower state came from starting with parallel or opposed spins."]}, "run_times": {"relaxation_and_ground_state": ["The learned potential PET-MAD, first guess at the structure, which DFT may not use (9 atoms): 20 s on 4 vCPUs (AMD EPYC).", "r²SCAN single point, 9 runs (9 atoms): from 11 s (72 k-points, spin-polarised) to 30 s (600 k-points) on 4 vCPUs (AMD EPYC), summing to 2.6 min.", "r²SCAN single point, 4 runs (18 atoms, spin-polarised, light settings): from 20 s to 29 s (both of those: 120 k-points) on 16 vCPUs (AMD EPYC), summing to 96 s.", "r²SCAN relaxation (9 atoms, 240 k-points, 6 steps): 12 s on 16 vCPUs (AMD EPYC).", "r²SCAN single point with band energies (9 atoms, 320 k-points, bands at 262 k-points): 17 s on 16 vCPUs (AMD EPYC).", "Together these used 45 vCPU-minutes."]}}